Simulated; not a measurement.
{"formula": "La3Ni2Rh6Pt", "space_group": "R-3m", "property": "orbital make-up of the electronic states", "method": {"name": "r²SCAN, with Löwdin's projections of the states", "program": "our DFT code", "known_error": "In our tests on 61 crystals, our DFT code and VASP agreed within 0.05 eV on a centre and 1 point on a share nine times in ten, but another choice of orbitals often changes a share by 10 to 60% of itself, and typically moves a centre by 0.1 eV, or by 0.3 for an early metal's d and 0.7 for a metal's p."}, "notes": ["Our DFT code projects the states on free atoms' orbitals, made orthogonal by Löwdin's method, and our own script averages over energy, so counts and shares are approximate.", "A shell's centre is the mean energy of the middle 80% of its filled states, over all its element's atoms, and its marks are the means around their 10% and 90% points. Its count includes its share of the bonds, so a formally empty shell has one too.", "Energies are from the Fermi level, and states are counted down to −12 eV, or −17 for La 5d. A shell may have gaps between its marks, so its centre is a mean and needn't be a level. Weight in a distant band can pull a mark far out, and the centre too.", "Densities of states are of both spins, and are converged to about 5%, except beside narrow peaks and in dips. Those at the Fermi level are averaged over about 0.1 eV, so beside a steep edge they take in its tail.", "The rest of the states lies in shells that aren't named, such as most elements' outer s, or in no orbital, as between the atoms. Most metals' empty p shells aren't projected on, so their neighbours' counts and shares take in part of that weight.", "The d shell of La is wide enough to take in part of the neighbours' states, so its weight in the filled states and at the Fermi level can be too high.", "The f shell of La is empty in the free atom, so its count is mixed in from other states, and its weight in the filled states and at the Fermi level depends much on the projection.", "These states are calculated without spin–orbit coupling, which would split Pt 5d."], "values": {"filled_shells": {"La 5d": {"electrons_per_atom": 2.2, "centre_eV": -2.69, "lower_mark_eV": -4.8, "upper_mark_eV": -0.7}, "La 4f": {"electrons_per_atom": 0.2, "centre_eV": -1.86, "lower_mark_eV": -4.0, "upper_mark_eV": -0.4}, "Ni 3d": {"electrons_per_atom": 8.8, "centre_eV": -1.68, "lower_mark_eV": -3.5, "upper_mark_eV": -0.5}, "Rh 4d": {"electrons_per_atom": 8.3, "centre_eV": -2.46, "lower_mark_eV": -4.4, "upper_mark_eV": -0.7}, "Pt 5d": {"electrons_per_atom": 8.9, "centre_eV": -3.45, "lower_mark_eV": -4.7, "upper_mark_eV": -1.3}}, "states_at_the_fermi_level_per_eV_per_atom": 0.59, "mean_states_per_eV_per_atom_in_ranges_from_the_fermi_level": {"−1.5 to 0 eV": 1.62, "−0.3 to 0 eV": 0.92, "0 to 0.3 eV": 0.51, "0 to 1.5 eV": 0.61}, "shares_at_the_fermi_level_percent": {"Rh 4d": 55, "Ni 3d": 21, "La 5d": 10, "Pt 5d": 3, "La 4f": 2, "the rest": 9}, "states_at_the_fermi_level_per_eV_per_atom_of_its_element": {"La 5d": 0.24, "La 4f": 0.043, "Ni 3d": 0.73, "Rh 4d": 0.66, "Pt 5d": 0.25}}, "structure": {"cell": {"a": 5.333, "c": 25.625}, "sites": [["La", "3a", 0, 0, 0], ["La", "6c", 0, 0, 0.1375], ["Ni", "6c", 0, 0, 0.3331], ["Rh", "18h", 0.1658, 0.8342, 0.2556], ["Pt", "3b", 0, 0, 0.5]], "relaxed_in": "r²SCAN", "starting_structure": "a calculated one from the Open Quantum Materials Database"}, "ground_state": {"method": "r²SCAN", "program": "our DFT code", "energy_above_hull_meV_per_atom": 0, "magnetic_order": "none"}, "notes_on_the_results": {"notes": ["Within 1.5 eV of the Fermi level the density of states, per eV and atom and averaged over about 0.1 eV, is highest (2.37) at −1.00 eV. It stays above half of that from −1.83 to −0.43 eV, which reaches beyond those 1.5 eV. Within 1.5 eV of the Fermi level it is lowest (0.39) at +1.25 eV."]}, "run_times": {"this_property": ["Our DFT code, r²SCAN single point with density of states (12 atoms, 8×8×8 k-mesh, 15×15×15 k-mesh for the density of states): 60 s on 16 vCPUs (AMD EPYC)."]}}